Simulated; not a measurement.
{"formula": "C7H15NaO7Te", "space_group": "P2_1", "property": "band gap", "method": {"name": "HSE06, without phonons or spin–orbit coupling, but for the values that name the coupling", "program": "dft"}, "notes": ["The change that spin–orbit coupling makes to the gap is from HSE06 made self-consistent with it.", "Coordinates of k are in the reciprocal axes of the conventional cell."], "structure": {"cell": {"a": 6.781, "b": 4.931, "c": 17.009, "beta": 94.86}, "sites": [["Na", "2a", 0.1574, -0.013, 0.0115], ["H", "2a", 0.0121, 0.6125, 0.4601], ["H", "2a", 0.027, 0.6559, 0.8608], ["H", "2a", 0.0722, 0.3077, 0.4109], ["H", "2a", 0.0621, 0.0704, 0.6426], ["H", "2a", 0.0907, 0.9029, 0.1793], ["H", "2a", 0.0906, 0.025, 0.835], ["H", "2a", 0.1228, 0.6797, 0.7054], ["H", "2a", 0.2652, 0.4818, 0.0661], ["H", "2a", 0.2945, 0.4872, 0.9767], ["H", "2a", 0.3177, 0.9589, 0.8607], ["H", "2a", 0.2944, 0.7523, 0.4012], ["H", "2a", 0.3023, 0.3205, 0.7799], ["H", "2a", 0.4755, 0.1111, 0.4767], ["H", "2a", 0.4742, 0.8215, 0.1074], ["H", "2a", 0.4725, 0.1412, 0.1062], ["C", "2a", 0.039, 0.9682, 0.5856], ["C", "2a", 0.2495, 0.5869, 0.6813], ["C", "2a", 0.3108, 0.6667, 0.6084], ["C", "2a", 0.3529, 0.3818, 0.7238], ["C", "2a", 0.4224, 0.8435, 0.3774], ["C", "2a", 0.4773, 0.5464, 0.5796], ["C", "2a", 0.4833, 0.7588, 0.3049], ["O", "2a", 0.0842, 0.6288, 0.2312], ["O", "2a", 0.1015, 0.0642, 0.1445], ["O", "2a", 0.1829, 0.9465, 0.8775], ["O", "2a", 0.1903, 0.487, 0.0138], ["O", "2a", 0.2187, 0.8578, 0.5613], ["O", "2a", 0.4334, 0.4885, 0.1489], ["O", "2a", 0.4909, 0.9804, 0.0737], ["Te", "2a", 0.3207, 0.4378, 0.245]], "relaxed_in": "r²SCAN+rVV10", "starting_structure": "a measured one from the Crystallography Open Database"}, "values": {"band_gap_eV": 4.42, "gap_type": "indirect", "valence_top_at": "zone-boundary point k = (0, 0.5, 0)", "conduction_bottom_at": "zone-boundary point k = (0.5, 0, 0)", "least_direct_gap_eV": 4.77, "least_direct_gap_at": "zone-boundary point k = (0.5, 0, −0.5)", "band_gap_with_spin_orbit_eV": 4.42, "least_direct_gap_with_spin_orbit_eV": 4.77}, "ground_state": {"method": "r²SCAN+rVV10", "program": "dft", "energy_above_hull_meV_per_atom": 161, "band_gap_eV": 3.59, "band_gap_with_spin_orbit_eV": 3.59, "magnetic_order": "none"}, "notes_on_the_results": {"notes": ["The remaining notes are on the crystal's structure and ground state.", "Its volume ends 5% smaller than in the measured structure from which it began. The calculation leaves out thermal and zero-point expansion."], "on_the_method": {"known_error": "In our tests on crystals other than halides to which it gave 4 to 6 eV, HSE06 missed 14 measured band gaps by 0.4 eV on average, nearly always too narrow, and 28 edges of absorption by as much, either way."}}, "run_times": {"this_property": ["HSE06 single point with band energies, 2 runs (62 atoms): 52 s (8 k-points, bands at 1 k-point) and 2.5 min (12 k-points, bands at 7 k-points) on 16 vCPUs (AMD EPYC).", "HSE06+SOC single point with band energies (62 atoms, 8 k-points, bands at 1 k-point): 4.3 min on 32 vCPUs (AMD EPYC).", "Together these used 3.2 vCPU-hours."]}}